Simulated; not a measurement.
{"formula": "ZnCo2Se4", "space_group": "Fd-3m", "property": "dielectric response", "method": {"name": "r²SCAN perturbation theory, at 0 K", "program": "dft", "known_error": "In our tests against measurements, in r²SCAN, electronic permittivities over 5, in transition metals' compounds, were typically 16% too high (12 crystals), and static ones under 20 in those compounds were 13% off (10, mostly measured at room temperature)."}, "notes": ["In our tests on crystals that have gaps under 1.5 eV and no Pb or Bi, the electronic permittivity was up to 40% off.", "The indices and the reflectance, at normal incidence, hold well below the gap and above the vibrations, and the polarisability is by Clausius and Mossotti's relation.", "Tensors have x along a and y in the plane of a and b, and a Born tensor is that of the atom at its site's listed position, with a row for each direction of the field.", "The listed frequencies are harmonic, at Γ and transverse, with each degenerate set given once. Stability away from Γ wasn't calculated."], "caution": "Some of these results are doubtful; see the notes after them.", "structure": {"origin_choice": 2, "cell": {"a": 10.116}, "sites": [["Zn", "8a", 0.125, 0.125, 0.125], ["Co", "16d", 0.5, 0.5, 0.5], ["Se", "32e", 0.2644, 0.2644, 0.2644]], "relaxed_in": "r²SCAN", "starting_structure": "a calculated one from the Alexandria database"}, "values": {"static_permittivity": 15.5, "electronic_permittivity": 14.7, "ionic_permittivity": 0.77, "refractive_index": 3.84, "principal_refractive_indices": [3.837, 3.837, 3.837], "birefringence": 0.0, "reflectance_below_the_gap": 0.344, "electronic_polarisability_Å3_per_formula_unit": 25.4, "static_permittivity_tensor": [[15.5, 0, 0], [0, 15.5, 0], [0, 0, 15.5]], "electronic_permittivity_tensor": [[14.7, 0, 0], [0, 14.7, 0], [0, 0, 14.7]], "born_charges_e": [{"site": "Zn", "mean": 1.59}, {"site": "Co", "mean": -0.01, "tensor": [[-0.01, 0.49, 0.49], [0.49, -0.01, 0.49], [0.49, 0.49, -0.01]]}, {"site": "Se", "mean": -0.39, "tensor": [[-0.39, 0.07, 0.07], [0.07, -0.39, 0.07], [0.07, 0.07, -0.39]]}], "infrared_active_frequencies_cm-1": [119, 206, 292, 303], "permittivity_that_each_adds": [0.45, 0.22, 0.03, 0.06], "other_optical_frequencies_cm-1": [108, 115, 156, 171, 190, 204, 232, 237, 251, 266, 273, 299], "highest_polar_longitudinal_frequency_cm-1": 304}, "ground_state": {"method": "r²SCAN", "program": "dft", "energy_above_hull_meV_per_atom": 24, "magnetic_order": "none"}, "notes_on_the_results": {"notes": ["The k-mesh may be coarse for the vibrations. It wasn't refined further, since a small error in their forces would change the static permittivity by under 4%.", "The least direct gap is only 0.84 eV in r²SCAN, whose gaps are usually too narrow, so the electronic permittivity and the figures that grow with it may be too large. In our tests r²SCAN's ε∞ was 7% above measurement in GaAs, but 29% in Cu₂O, whose band edge has d states.", "Of the 0.77 that the ions add to the mean permittivity, 0.45 comes from the vibration at 119 cm⁻¹ (kinetic energy 49% Zn, 38% Se and 13% Co), 0.22 from that at 206 cm⁻¹ (47% Se, 36% Zn and 17% Co) and 0.06 from that at 303 cm⁻¹ (71% Co and 27% Se). The polar vibrations' mean frequency, weighted by what each adds and taken over inverse squares, is 142 cm⁻¹.", "The lowest optical vibration's kinetic energy is 63% Zn and 37% Se, and the highest one's 71% Co and 27% Se.", "The structure's symmetry forbids piezoelectricity.", "The remaining notes are on the crystal's structure and ground state.", "In r²SCAN, a gap as narrow as this crystal's is often half the real one, or less."]}, "run_times": {"this_property": ["r²SCAN DFPT Γ-point phonons, permittivity and Born charges with their ground state (14 atoms, 5×5×5 k-mesh, further k-points of its own for the field's response): 80 s on 16 vCPUs (Intel Xeon)."]}}